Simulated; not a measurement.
{"formula": "Ca2ScTaO6", "space_group": "P2_1/m", "property": "lattice thermal conductivity", "of": {"temperature_K": 600}, "method": {"name": "the phonons' Boltzmann equation with three-phonon, four-phonon and isotope scattering, and wave-like tunnelling between branches, on forces from r²SCAN", "program": "The DFT code, phono3py 4.13 and FourPhonon 1.3, with our own scripts for the force constants", "known_error": "In our test of r²SCAN near 300 K on 7 crystals with such strongly damped phonons, it was typically a factor of 1.4 from the measured value, and mostly too low."}, "notes": ["The crystal is taken as perfectly ordered, and any mixing of its elements on one kind of site, as in a solid solution, would usually lower the conductivity, and greatly if their masses differ widely.", "The conductivity is a mean over directions, for the perfect lattice as it is at 0 K, whether or not that survives to this temperature.", "The force constants were fitted to the forces in 70 randomly displaced supercells, with Born charges found by perturbation theory with r²SCAN.", "The strongest bonds set the cubic forces' share, which says little of a loosely held atom.", "The carriers' medians are weighted by the heat that each mode carries, and that of the free path needn't be the product of the other two. These medians follow whichever modes still carry the heat, so more scattering can raise them.", "Branches are counted from the lowest at each wavevector.", "The phonons' mesh has 315 wavevectors, and a listed mode's share of the heat is that of all its equivalent wavevectors together. The modes nearest Γ also stand for the longer waves that the mesh misses, so their shares, and those of the lowest frequencies, depend on the mesh. The four-phonon rates are sampled at random, so the lifetime and share of a mode that is scattered mostly that way can be far off.", "Tunnelling between branches is in the conductivity, and is left out of the shares of the heat and of the medians.", "An element's sites are numbered in the order in which the structure lists them.", "Wavevectors q are in the reciprocal axes of the conventional cell.", "The values leave out spin–orbit coupling.", "The remaining notes are on the crystal's structure and ground state.", "In a wide-gap oxide of Ti, V, Nb, Ta, Mo or W, the gap in r²SCAN is typically 0 to 15% below the measured edge of absorption, by our tests."], "caution": "Some of these results are doubtful; see the notes after them.", "structure": {"cell": {"a": 5.5, "b": 7.823, "c": 5.678, "beta": 90.21}, "sites": [["Ca", "2e", 0.0137, 0.25, 0.4396], ["Ca", "2e", 0.4945, 0.25, 0.9561], ["Sc", "2a", 0, 0, 0], ["Ta", "2d", 0.5, 0, 0.5], ["O", "2e", 0.5955, 0.25, 0.5306], ["O", "2e", 0.9008, 0.25, 0.0382], ["O", "4f", 0.2103, 0.0503, 0.6904], ["O", "4f", 0.3115, 0.0505, 0.2121]], "relaxed_in": "r²SCAN", "starting_structure": "a calculated one from the Open Quantum Materials Database"}, "values": {"conductivity_W_per_m_K": 2.5, "conductivity_by_axis_W_per_m_K": {"a": 2.3, "b": 2.8, "c": 2.2}, "isotopically_pure_conductivity_W_per_m_K": 2.5, "conductivity_in_100_nm_grains_W_per_m_K": 2.2, "conductivity_by_axis_within_one_100_nm_grain_W_per_m_K": {"a": 2.1, "b": 2.6, "c": 2.0}, "frequency_below_which_heat_is_carried_in_100_nm_grains_cm-1": {"50%": 84, "90%": 360}, "percent_of_heat_by_the_lowest_three_branches_in_100_nm_grains": 63, "lattice_thermal_diffusivity_mm2_per_s": 0.78, "isochoric_heat_capacity_MJ_per_m3_K": 3.17, "heat_carriers": {"median_free_path_nm": 8.6, "median_speed_km_per_s": 3.2, "median_lifetime_ps": 2.7, "percent_of_heat_capacity_that_carries_half_the_heat": 0.6}, "frequency_below_which_heat_is_carried_cm-1": {"50%": 76, "90%": 336}, "percent_of_heat_by_frequency_cm-1": {"0 to 50": 27, "50 to 100": 40, "100 to 150": 8, "150 to 200": 5, "200 to 250": 3, "250 to 300": 4, "300 to 350": 3, "350 to 400": 3, "400 to 450": 2, "over 450": 4}, "percent_of_heat_by_branch": {"1": 23, "2": 22, "3": 23, "4": 3, "5": 2, "6": 1, "7 to 60": 26}, "modes_that_carry_the_most_heat": [{"branch": 3, "at": "q = (1/9, 0, 0)", "equivalent_wavevectors": 2, "frequency_cm-1": 47, "speed_km_per_s": 6.8, "lifetime_ps": 10, "percent_of_heat": 4.5}, {"branch": 3, "at": "q = (0, 0, 1/7)", "equivalent_wavevectors": 2, "frequency_cm-1": 60, "speed_km_per_s": 6.8, "lifetime_ps": 6.0, "percent_of_heat": 3.7}, {"branch": 3, "at": "q = (0, 1/5, 0)", "equivalent_wavevectors": 2, "frequency_cm-1": 63, "speed_km_per_s": 7.0, "lifetime_ps": 4.3, "percent_of_heat": 2.9}, {"branch": 3, "at": "q = (0, 1/5, 1/7)", "equivalent_wavevectors": 4, "frequency_cm-1": 84, "speed_km_per_s": 6.0, "lifetime_ps": 3.3, "percent_of_heat": 2.6}, {"branch": 1, "at": "q = (1/9, 0, 0)", "equivalent_wavevectors": 2, "frequency_cm-1": 26, "speed_km_per_s": 3.7, "lifetime_ps": 20, "percent_of_heat": 2.6}, {"branch": 1, "at": "q = (0, 1/5, 0)", "equivalent_wavevectors": 2, "frequency_cm-1": 32, "speed_km_per_s": 3.6, "lifetime_ps": 12, "percent_of_heat": 2.2}, {"branch": 2, "at": "q = (0, 1/5, 0)", "equivalent_wavevectors": 2, "frequency_cm-1": 36, "speed_km_per_s": 4.1, "lifetime_ps": 9.4, "percent_of_heat": 2.1}, {"branch": 1, "at": "q = (1/9, 1/5, 0)", "equivalent_wavevectors": 4, "frequency_cm-1": 44, "speed_km_per_s": 3.7, "lifetime_ps": 7.0, "percent_of_heat": 2.1}], "heat_capacity_weighted_anharmonic_linewidth_percent_of_frequency": 5.4, "cubic_forces_at_classical_thermal_displacements_percent_of_harmonic": 21, "four_phonon_percent_of_heat_carrying_phonons_scattering": 16, "tunnelling_percent_of_conductivity": 35}, "ground_state": {"method": "r²SCAN", "program": "dft", "energy_above_hull_meV_per_atom": 23, "magnetic_order": "none"}, "notes_on_the_results": {"notes": ["The conductivity would be 15% higher without four-phonon scattering, and unchanged in the relaxation-time approximation.", "Our own correction for the longest sound waves, which phono3py's mesh samples poorly, gives 11% of the conductivity.", "The grains' walls are taken to scatter every phonon. The conductivity in grains includes 0.86 W/(m K) of tunnelling, which was calculated again with the walls' scattering added to the modes' widths. The values by axis within one grain include tunnelling.", "Tunnelling isn't calculated again for the mean values without four-phonon scattering and with one isotope of each element, but is held at 0.86 W/(m K).", "By the fitted force constants, the lowest optical mode at Γ is 92 cm⁻¹, with 56% of its kinetic energy on Ta and 34% on O (16% on O4 and 12% on O3); and the lowest mode of the waves that double the cell, at q = (1/2, 0, 0), is 72 cm⁻¹, moving the atoms mostly along b, with 91% of its kinetic energy on Ta. A mode can be low because its atoms are heavy, so these shares needn't show which atom is held most loosely.", "At 600 K its phonons are strongly damped. Heat then also shifts their frequencies, which is left out, and can change the value by a third or more.", "A separate calculation of its harmonic spectrum, by frozen waves, found no imaginary mode at its own wavevectors.", "The remaining notes are on the crystal's structure and ground state.", "The crystal lies 23 meV per atom above another structure of this formula, one from the Materials Project in space group P2_1/c."]}, "run_times": {"this_property": ["Drawing of randomly displaced supercells: 3 s on 4 vCPUs (AMD EPYC).", "r²SCAN single point, 68 runs: from 9 s (100 atoms, 3 k-points) to 27 s (100 atoms, 6 k-points) on 16 vCPUs (AMD EPYC), summing to 15 min.", "r²SCAN single point, 6 runs (60 atoms, 6 k-points): 24 to 29 s each on 4 vCPUs (AMD EPYC), summing to 2.6 min.", "r²SCAN DFPT permittivity and Born charges with their ground state (20 atoms, 36 k-points, further k-points of its own for the field's response): 25 s on 16 vCPUs (AMD EPYC).", "phono3py and FourPhonon, phonon Boltzmann transport with three-phonon scattering and randomly sampled four-phonon processes, after a fit of force constants to given forces (20 atoms, 315 three-phonon q-points): 5.7 min on 16 vCPUs (AMD EPYC).", "Together these used 5.8 vCPU-hours."]}}